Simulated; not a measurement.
{"formula": "Am2Nb2O7", "space_group": "Cmc2_1", "property": "electric field gradients and quadrupole couplings", "method": {"name": "r²SCAN", "program": "dft", "known_error": "In our tests on 74 crystals, none a known magnet or with a U, 83 quadrupole couplings lay typically 10% from the measured ones, but small ones can be far off, and in four salts with nearly degenerate d orbitals Fe's Mössbauer splittings were mostly 1.6 to 3 times too large."}, "notes": ["The gradients are for atoms at rest. Vzz is the tensor's principal value of largest size. A coupling is the size of eQVzz/h, for the isotope's tabulated quadrupole moment Q (Stone, IAEA, INDC(NDS)-0833, 2021). A site's number counts its element's sites in the structure's order.", "Spin–orbit coupling is left out, which can move the gradients at and beside Am. In our tests it moved some heavy elements' by next to nothing, and Bi's in Bi₂Se₃ by over half.", "The gradients are those of the magnetic state, whose order, uneven filling of the orbitals or slight distortion can give a site a gradient or an asymmetry that the structure's symmetry forbids. Where it makes a site's atoms differ, the largest is given. An NQR line leaves out the hyperfine field of that order, which would split it.", "The remaining notes are on the crystal's structure and ground state.", "Nearly all the compounds of Am from which the hull is built are copies of like elements' compounds, so a missing competing phase is likelier than usual.", "A partly filled 5f shell has several states in r²SCAN, and a calculation can end in one that is up to 0.1 eV per atom above the lowest, with another gap and another ranking of the magnetic orders. In our tests against measurement, r²SCAN bound trivalent americium too weakly, by about 0.8 eV for each Am atom, and tetravalent by 0.4. So it can make americium divalent where it really isn't.", "The ground state's moments on americium are the spins alone, without the orbital moments that spin–orbit coupling brings. In trivalent americium, the usual kind, the orbital moment cancels the spin, so americium may really have no moment.", "r²SCAN puts the filled 5f levels of americium too high and the empty ones too low, which can close a gap.", "Without a U, r²SCAN can turn an insulating oxide or halide with moments into a metal.", "r²SCAN can give a metal moments that are too large, or that the real one lacks, and can choose the wrong order."], "caution": "Some of these results are doubtful; see the notes after them.", "values": {"sites": {"Am1": {"Vzz_1e21_V_per_m2": null}, "Am2": {"Vzz_1e21_V_per_m2": null}, "Nb1": {"Vzz_1e21_V_per_m2": -3.41, "asymmetry": 0.41, "Vzz_axis": "at 39° to its shortest bond (to O)", "isotope": "93Nb", "quadrupole_coupling_size_MHz": 26.4, "highest_NQR_line_MHz": 4.34}, "Nb2": {"Vzz_1e21_V_per_m2": 4.19, "asymmetry": 0.61, "Vzz_axis": "at 28° to its shortest bond (to O)", "isotope": "93Nb", "quadrupole_coupling_size_MHz": 32.4, "highest_NQR_line_MHz": 5.24}, "O1": {"Vzz_1e21_V_per_m2": -1.13, "asymmetry": 0.61, "isotope": "17O", "quadrupole_coupling_size_MHz": 0.701, "highest_NQR_line_MHz": 0.198}, "O2": {"Vzz_1e21_V_per_m2": -1.05, "asymmetry": 0.2, "isotope": "17O", "quadrupole_coupling_size_MHz": 0.647, "highest_NQR_line_MHz": 0.193}, "O3": {"Vzz_1e21_V_per_m2": -0.57, "asymmetry": 0.72, "isotope": "17O", "quadrupole_coupling_size_MHz": 0.356, "highest_NQR_line_MHz": 0.098}, "O4": {"Vzz_1e21_V_per_m2": -1.64, "asymmetry": 0.66, "isotope": "17O", "quadrupole_coupling_size_MHz": 1.01, "highest_NQR_line_MHz": 0.284}, "O5": {"Vzz_1e21_V_per_m2": -0.76, "asymmetry": 0.57, "isotope": "17O", "quadrupole_coupling_size_MHz": 0.468, "highest_NQR_line_MHz": 0.133}, "O6": {"Vzz_1e21_V_per_m2": -0.83, "asymmetry": 0.32, "isotope": "17O", "quadrupole_coupling_size_MHz": 0.516, "highest_NQR_line_MHz": 0.152}, "O7": {"Vzz_1e21_V_per_m2": 1.04, "asymmetry": 0.94, "isotope": "17O", "quadrupole_coupling_size_MHz": 0.647, "highest_NQR_line_MHz": 0.173}}}, "structure": {"cell": {"a": 4.016, "b": 26.756, "c": 5.601}, "sites": [["Am", "4a", 0, 0.0602, 0], ["Am", "4a", 0, 0.2131, 0.4286], ["Nb", "4a", 0, 0.3401, 0.4559], ["Nb", "4a", 0, 0.4466, 0.9693], ["O", "4a", 0, 0.0497, 0.4653], ["O", "4a", 0, 0.1561, 0.9705], ["O", "4a", 0, 0.2847, 0.6837], ["O", "4a", 0, 0.2942, 0.1925], ["O", "4a", 0, 0.3916, 0.7339], ["O", "4a", 0, 0.4046, 0.2565], ["O", "4a", 0, 0.4909, 0.6636]], "relaxed_in": "r²SCAN", "starting_structure": "a guess, made by putting other elements into another crystal's structure, with its cell estimated from like compounds, by learned potentials and a fit to DFT's volumes"}, "ground_state": {"method": "r²SCAN", "program": "dft", "energy_above_hull_meV_per_atom": 8, "magnetic_order": "antiferromagnetic", "kind_of_order_is_decided_in_this_method": false}, "notes_on_the_results": {"notes": ["In 10²¹ V/m², Vzz comes out as +29.9 (asymmetry 0.23) at Am1 and +45.4 (asymmetry 0.58) at Am2. That isn't given as a value, since the f shell may be partly filled, and this calculation can't be relied on for which of its orbitals are filled.", "By Löwdin's projections, Nb1's d orbitals hold 3.14 electrons, and dxy + dx²−y² − (dxz + dyz)/2 − dz² is −0.01, with z along the axis of Vzz; Nb2's d orbitals hold 3.19 electrons, and dxy + dx²−y² − (dxz + dyz)/2 − dz² is +0.08, with z along the axis of Vzz. These counts move charge from anions to cations, so they compare only between sites with like neighbours, and to about 0.03 electron. A positive imbalance makes Vzz more positive, but uneven p orbitals, which aren't counted, often outweigh it.", "At O1, O2, O3, O4, O5, O6 and O7, a coarser mesh of k-points may change the gradient by up to a quarter, or by 0.04 × 10²¹ V/m² where it is small.", "Where the asymmetry is near 1, Vzz's sign and axis say little.", "The remaining notes are on the crystal's structure and ground state.", "The magnetic order is undecided, since the lowest states are too close to rank with confidence.", "Spin–orbit coupling takes the ground state's density of states at the Fermi level from 0.52 to 0.66 per eV per atom."]}, "run_times": {"this_property": ["r²SCAN single point with electric field gradients, 2 runs (22 atoms, spin-polarised): 4.3 min (405 k-points) and 7.5 min (720 k-points) on 16 vCPUs (Intel Xeon).", "r²SCAN single point (22 atoms, 405 k-points, spin-polarised): 7.7 min on 16 vCPUs (Intel Xeon).", "Together these used 5.2 vCPU-hours."]}}